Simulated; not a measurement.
{"formula": "Y3Fe4Ge4", "space_group": "C2/m", "property": "relaxed structure and formation energy", "method": {"name": "r²SCAN", "program": "dft", "known_error": "On magnetic metals in our tests, it missed measured formation enthalpies by 0.08 eV per atom and volumes by 2% on average. Its competing phases and elements may have used any of our builds. Put on one zero, their energies agreed within 0.13 meV per atom in nine of ten, but about one magnetic run in fifty ended in another state."}, "notes": ["A learned potential took the relaxation's first steps, and DFT finished it. No distortion of lower symmetry was looked for, except any that an order of spins or orbitals brings, so the crystal may be unstable against one.", "The hull is built from a list of measured and predicted phases of these elements, in the same method. Most of those were relaxed by a learned potential and then loosely by DFT, which in a few left the potential's cell as it was.", "In our tests the cohesive energies of 22 transition metals missed by 0.4 eV per atom on average, and a compound carries its elements' errors in proportion.", "The states at the Fermi level are averaged over about 0.1 eV.", "A label such as Y1 counts that element's sites, in the structure's order.", "The formation energy is relative to hcp Y (ferromagnetic in r²SCAN, unlike the real metal; the moments lower that metal by about 40 meV per Y atom), ferromagnetic bcc Fe and diamond Ge.", "r²SCAN puts the magnetic metals Cr, Fe and Co too low in energy beside many of their compounds, so one that has been made can seem unstable, most of all where that element is among its competing phases. In our tests, the formation energies of CoSb, Co₂P, Zr₂Co, HfCo₂, FeGe, FeSi and Cr₃Si lay about 0.1 to 0.2 eV per atom above measured ones, but those of Pt's alloys with Cr or Fe (CrPt₃, FePt, FePt₃ and Fe₃Pt) lay about as far below.", "r²SCAN can give a metal moments that are too large, or that the real one lacks, and can choose the wrong order."], "caution": "Some of these results are doubtful; see the notes after them.", "structure": {"cell": {"a": 15.116, "b": 4.215, "c": 6.821, "beta": 116}, "sites": [["Y", "2a", 0, 0, 0], ["Y", "4i", 0.1272, 0, 0.6073], ["Fe", "4i", 0.3185, 0, 0.0061], ["Fe", "4i", 0.3338, 0, 0.667], ["Ge", "4i", 0.2221, 0, 0.2348], ["Ge", "4i", 0.4945, 0, 0.2996]], "relaxed_in": "r²SCAN", "before_relaxation": {"source": "a calculated one from the Alexandria database", "space_group": "C2/m", "cell": {"a": 14.995, "b": 4.214, "c": 6.745, "beta": 115.73}, "sites": [["Y", "2a", 0, 0, 0], ["Y", "4i", 0.127, 0, 0.6043], ["Fe", "4i", 0.3145, 0, 0.0042], ["Fe", "4i", 0.3335, 0, 0.667], ["Ge", "4i", 0.2218, 0, 0.2402], ["Ge", "4i", 0.4939, 0, 0.2972]]}}, "values": {"formation_energy_eV_per_atom": -0.521, "energy_above_hull_meV_per_atom": 52, "cohesive_energy_eV_per_atom": 4.75, "band_gap_eV": 0.0, "states_at_fermi_level_per_eV_per_atom": 0.46, "unenhanced_sommerfeld_coefficient_mJ_per_K2_per_mol_of_atoms": 1.09, "density_g_per_cm3": 6.64, "volume_Å3_per_atom": 17.75, "magnetic_order": "antiferromagnetic", "kind_of_order_is_decided_in_this_method": true, "net_moment_μB_per_formula_unit": 0.0, "dimensions_of_bonding": 3, "is_polar": false, "nearest_neighbours_Å": {"Fe–Fe": 2.42, "Fe–Ge": 2.47, "Y–Ge": 2.94}, "neighbours": {"Y1": "6 Ge (4 at 2.96 and 2 at 3.02 Å) and 4 Fe at 3.30 Å", "Y2": "7 Ge (6 at 2.94 to 3.04 and 1 at 3.42 Å), 6 Fe at 2.97 to 3.19 Å and 1 Y at 3.46 Å [1 more Ge at 3.87 Å]", "Fe1": "3 Fe (1 at 2.42 and 2 at 2.93 Å), 4 Ge (1 at 2.53, 1 at 2.56 and 2 at 2.58 Å) and 3 Y (1 at 2.98 and 2 at 3.19 Å)", "Fe2": "1 Fe at 2.42 Å, 4 Ge (2 at 2.47, 1 at 2.50 and 1 at 2.68 Å) and 5 Y (1 at 2.97, 2 at 3.04 and 2 at 3.30 Å)", "Ge1": "6 Fe at 2.47 to 2.68 Å and 4 Y (2 at 2.94, 1 at 3.02 and 1 at 3.42 Å) [1 more Y at 3.87 Å]", "Ge2": "2 Fe at 2.50 and 2.53 Å, 1 Ge at 2.67 Å and 6 Y (2 at 2.96, 2 at 3.03 and 2 at 3.04 Å)"}, "lowest_mixture_of_other_formulas": [{"formula": "YGe", "space_group": "Cmcm", "share_of_atoms": 0.416, "formation_energy_eV_per_atom": -0.977, "structure_is_from": "the Materials Project"}, {"formula": "YFe2Ge2", "space_group": "I4/mmm", "share_of_atoms": 0.325, "formation_energy_eV_per_atom": -0.473, "structure_is_from": "the Materials Project"}, {"formula": "Fe9Ge", "space_group": "C2/m", "share_of_atoms": 0.26, "formation_energy_eV_per_atom": -0.05, "structure_is_by_analogy": true}], "energy_above_that_mixture_meV_per_atom": 52}, "notes_on_the_results": {"notes": ["Another structure of this formula, one built by analogy in space group Immm, lies 1 meV per atom above the crystal, which counts as a tie, and has nearly the same volume.", "In its magnetic order, a distortion strains the crystal by up to 0.3% and shifts atoms by up to 0.05 Å, which is averaged out in the structure that is given."]}, "run_times": {"relaxation_and_ground_state": ["The learned potential PET-OMat, first guess at the structure, which DFT may not use (11 atoms): 10 s on 4 vCPUs (Intel Xeon).", "r²SCAN single point, 2 runs (11 atoms): 15 s (160 k-points, light settings) and 16 s (48 k-points, spin-polarised) on 4 vCPUs (AMD EPYC).", "r²SCAN single point, 33 runs (spin-polarised): from 9 s (11 atoms, 240 k-points, light settings) to 61 s (22 atoms, 252 k-points) on 16 vCPUs, summing to 14 min.", "r²SCAN relaxation, 4 runs (spin-polarised): from 21 s (11 atoms, 192 k-points, 7 steps) to 69 s (22 atoms, 96 k-points, 4 steps) on 16 vCPUs (AMD EPYC), summing to 3.5 min.", "r²SCAN single point with band energies (22 atoms, 252 k-points, bands at 322 k-points, spin-polarised): 2.3 min on 16 vCPUs (AMD EPYC).", "Together these used 5.4 vCPU-hours."]}}